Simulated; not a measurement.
{"formula": "Ag5MnSe5", "space_group": "C2/m", "property": "magnetic ground state among collinear orders", "method": {"name": "r²SCAN", "program": "dft", "known_error": "On metals of V to Ni other than oxides and halides in our tests, it told rightly whether a magnet has a net moment or is an antiferromagnet in 82 of 96, made strong magnets' net moments 14% too large on average, and gave moments to 13 of 22 that have no magnetic order. Its competing phases and elements may have used any of our builds. Put on one zero, their energies agreed within 0.13 meV per atom in nine of ten, but about one magnetic run in fifty ended in another state."}, "notes": ["The moments are spins alone, and a site's is that within a sphere whose radius is about 0.4 of its atom's shortest bond.", "A label such as Se1 counts that element's sites, in the structure's order.", "Plain r²SCAN's moments in the antiferromagnetic metals that we tested were about right where the measured ones are large, but 1 to 2 μB too high where those are about 2 μB or less. Plain r²SCAN also gives moments, small or large, to many metals that have no magnetic order."], "caution": "Some of these results are doubtful; see the notes after them.", "values": {"magnetic_order": "antiferromagnetic", "kind_of_order_is_decided_in_this_method": true, "net_moment_μB_per_formula_unit": 0.0, "site_moments_μB": {"Mn": [4.07, -4.07], "Se1": [0.03, -0.03], "Se2": [0.04, -0.04]}, "list_of_orders": [{"order": "the ground state's order (spins opposed in none of the Mn–Mn pairs at 5.33 Å, all at 6.73 Å and none at 7.58 Å)", "energy_meV_per_magnetic_atom": -7.2}, {"order": "parallel spins", "energy_meV_per_magnetic_atom": 0}, {"order": "spins opposed in none of the Mn–Mn pairs at 5.33 Å, half at 6.73 Å and all at 7.58 Å", "energy_meV_per_magnetic_atom": 1.1}, {"order": "spins opposed in none of the Mn–Mn pairs at 5.33 Å, none at 6.73 Å and all at 7.58 Å", "energy_meV_per_magnetic_atom": 11.8}, {"order": "spins opposed in all of the Mn–Mn pairs at 5.33 Å, half at 6.73 Å and none at 7.58 Å", "energy_meV_per_magnetic_atom": 90}]}, "structure": {"cell": {"a": 12.353, "b": 5.321, "c": 7.586, "beta": 107.92}, "sites": [["Ag", "2a", 0, 0, 0], ["Ag", "4i", 0.3381, 0, 0.6803], ["Ag", "4i", 0.3476, 0, 0.1547], ["Mn", "2c", 0, 0, 0.5], ["Se", "2d", 0, 0.5, 0.5], ["Se", "4i", 0.1446, 0, 0.3248], ["Se", "4i", 0.1672, 0, 0.8321]], "relaxed_in": "r²SCAN", "starting_structure": "a calculated one from the Alexandria database"}, "ground_state": {"method": "r²SCAN", "program": "dft", "energy_above_hull_meV_per_atom": 59}, "notes_on_the_results": {"notes": ["By their coarse meshes of k-points, the list's energies can be several meV off.", "Spins are parallel out to 5.32 Å, and opposed in all of the Mn–Mn pairs at 6.73 Å and in none at 7.59 Å. The spins form alternating (100) layers, 5.9 Å apart. The pairs that Se bridges at over 140° are Mn–Se–Mn at 5.32 Å (180°), all parallel.", "This is the lowest state found from seven collinear starts. The list's distances and energies, per Mn, are from rougher runs with fewer k-points, on the structure relaxed from parallel spins. With the two compared states relaxed and with the full k-points, this state lies 4.7 meV per Mn below parallel spins. The list leaves out further states, from +15.2 up."]}}